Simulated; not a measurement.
{"formula": "BaIrB", "space_group": "P4/nmm", "property": "electric field gradients and quadrupole couplings", "method": {"name": "r²SCAN+rVV10", "program": "dft", "known_error": "These runs use the DFT code's usual PAW data, as the ground state did."}, "notes": ["The gradients are for atoms at rest. Vzz is the tensor's principal value of largest size. A coupling is the size of eQVzz/h, for the isotope's tabulated quadrupole moment Q (Stone, IAEA, INDC(NDS)-0833, 2021).", "Spin–orbit coupling is left out, which can move the gradients at and beside Ir. In our tests it moved some heavy elements' by next to nothing, and Bi's in Bi₂Se₃ by over half.", "The gradients are those of the magnetic state, whose order, uneven filling of the orbitals or slight distortion can give a site a gradient or an asymmetry that the structure's symmetry forbids. Where it makes a site's atoms differ, the largest is given. An NQR line leaves out the hyperfine field of that order, which would split it."], "caution": "Some of these results are doubtful; see the notes after them.", "structure": {"origin_choice": 2, "cell": {"a": 3.929, "c": 9.631}, "sites": [["Ba", "2c", 0.25, 0.25, 0.286], ["Ir", "2a", 0.75, 0.25, 0], ["B", "2c", 0.25, 0.25, 0.9152]], "relaxed_in": "r²SCAN+rVV10", "starting_structure": "a calculated one from the Alexandria database"}, "values": {"sites": {"Ba": {"Vzz_1e21_V_per_m2": -15.6, "asymmetry": 0.0, "isotope": "137Ba", "quadrupole_coupling_size_MHz": 89.1, "highest_NQR_line_MHz": 44.5}, "Ir": {"Vzz_1e21_V_per_m2": 34.6, "asymmetry": 0.0, "Vzz_axis": "along c", "isotope": "191Ir", "quadrupole_coupling_size_MHz": 682, "highest_NQR_line_MHz": 341}, "B": {"Vzz_1e21_V_per_m2": 0.94, "asymmetry": 0.0, "isotope": "11B", "quadrupole_coupling_size_MHz": 0.926, "highest_NQR_line_MHz": 0.463}}}, "ground_state": {"method": "r²SCAN+rVV10", "program": "dft", "energy_above_hull_meV_per_atom": 23, "magnetic_order": "antiferromagnetic"}, "notes_on_the_results": {"notes": ["The gradient at Ir is less sure than the known error says.", "At Ba and B, a coarser mesh of k-points may change the gradient by up to a quarter, or by 0.04 × 10²¹ V/m² where it is small.", "The remaining notes are on the crystal's structure and ground state.", "The crystal lies 23 meV per atom above another structure of this formula, one built by analogy with a form of CaIrB, in space group Cmce.", "Only some starts reach its moments, and DFT often gives such a metal moments that the real one lacks, so this one's may not be real."]}, "run_times": {"this_property": ["r²SCAN+rVV10 single point with electric field gradients (6 atoms, 2,700 k-points, spin-polarised): 3.1 min on 4 vCPUs (Intel Xeon).", "r²SCAN+rVV10 single point with electric field gradients on a coarser k-mesh as a check (6 atoms, 1,280 k-points, spin-polarised): 3.3 min on 4 vCPUs (Intel Xeon).", "Together these used 26 vCPU-minutes."]}}